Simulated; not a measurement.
{"formula": "RbHoMgBr6", "space_group": "P-31c", "property": "relaxed structure and formation energy", "method": {"name": "r²SCAN+rVV10", "program": "our DFT code"}, "notes": ["A learned potential took the relaxation's first steps, and DFT finished it. No distortion of lower symmetry was looked for, except any that an order of spins or orbitals brings, so the crystal may be unstable against one.", "The hull is built from a list of measured and predicted phases of these elements, in the same method. Most of those were relaxed by a learned potential and then loosely by DFT, which in a few left the potential's cell as it was.", "Our list of phases has no other structure of this formula, so none was compared.", "Ho is calculated as trivalent, with its 4f electrons held in the core, so their moment and levels are left out. Its PAW file is pslibrary's, regenerated with an added f projector that was set by agreement with VASP.", "Holding 4f in the core leaves false steps in formation energy from one lanthanide to the next. The energy above the hull mostly cancels these steps. A frozen 4f shell overstates the lanthanides' contraction. In our r²SCAN tests against measured cells, insulators' volumes were typically 2% too large with Pr or Nd and 1 to 2% too small with Dy to Tm, against 0.5% too large with Y, La or Lu.", "The gap in r²SCAN+rVV10 is usually too narrow, but the 4f levels that are left out, above all Pr's and Tb's, can really lie inside a wide gap, and make the real one narrower still."], "values": {"formation_energy_eV_per_atom": -1.961, "energy_above_hull_meV_per_atom": 22, "band_gap_eV": 4.98, "gap_is_direct": false, "least_direct_gap_eV": 4.99, "density_g_per_cm3": 3.95, "volume_Å3_per_atom": 35.22, "magnetic_order_without_4f_moments": "none", "dimensions_of_bonding": 3, "is_polar": false, "nearest_neighbours_Å": {"Mg–Br": 2.68, "Ho–Br": 2.77, "Rb–Br": 3.37}, "neighbours": {"Rb": "6 Br at 3.37 Å [RbBr₆ octahedron, angles 85 to 95°]", "Ho": "6 Br at 2.77 Å [HoBr₆ octahedron, angles 82 to 97°]", "Mg": "6 Br at 2.68 Å [MgBr₆ octahedron, angles 85 to 98°]", "Br": "1 Mg at 2.68 Å, 1 Ho at 2.77 Å and 1 Rb at 3.37 Å"}, "lowest_mixture_of_other_formulas": [{"formula": "Rb2HoBr5", "space_group": "Pnma", "share_of_atoms": 0.444, "formation_energy_eV_per_atom": -2.116, "structure_is_by_analogy": true}, {"formula": "MgBr2", "space_group": "P-3m1", "share_of_atoms": 0.333, "formation_energy_eV_per_atom": -1.71, "structure_is_from": "the Materials Project"}, {"formula": "HoBr3", "space_group": "C2/m", "share_of_atoms": 0.222, "formation_energy_eV_per_atom": -2.129, "structure_is_by_analogy": true}], "energy_above_that_mixture_meV_per_atom": 22}, "structure": {"cell": {"a": 7.052, "c": 14.721}, "sites": [["Rb", "2b", 0, 0, 0], ["Ho", "2c", "1/3", "2/3", 0.25], ["Mg", "2d", "2/3", "1/3", 0.25], ["Br", "12i", 0.0104, 0.3774, 0.643]], "relaxed_in": "r²SCAN+rVV10", "before_relaxation": {"source": "a calculated one from the Alexandria database", "space_group": "P-31c", "cell": {"a": 7.156, "c": 15.445}, "sites": [["Rb", "2b", 0, 0, 0], ["Ho", "2c", "1/3", "2/3", 0.25], ["Mg", "2d", "2/3", "1/3", 0.25], ["Br", "12i", 0.0095, 0.3794, 0.647]]}}, "notes_on_the_results": {"notes": ["Through its 6 Br, Ho shares edges with 3 Mg. Through its 6 Br, Mg shares edges with 3 Ho. That count leaves out Rb.", "The formation energy is relative to bcc Rb, hcp Ho (taken without spin, though weak 5d moments would lower that metal by about 20 meV per atom in r²SCAN with 4f frozen), hcp Mg and solid Br₂.", "The relaxed crystal is itself among the listed phases, one from Alexandria.", "No moments survive from a start with parallel spins.", "The band gap is indirect, from M to Γ. The least direct gap lies at Γ."], "on_the_method": {"known_error": "On compounds with a large volume per atom in our tests, it missed measured formation enthalpies by 0.06 eV per atom and volumes by 1.7% on average. Its competing phases and elements may have used any of our builds. Put on one zero, their energies agreed within 0.13 meV per atom in nine of ten, but about one magnetic run in fifty ended in another state."}}, "run_times": {"relaxation_and_ground_state": ["The learned potential PET-OMat, first guess at the structure, which DFT may not use (18 atoms): 8 s on 4 vCPUs (AMD EPYC).", "Our DFT code, r²SCAN+rVV10 single point (18 atoms, 32 k-points, spin-polarised): 7 s on 16 vCPUs (Intel Xeon).", "Our DFT code, r²SCAN+rVV10 relaxation, 2 runs (18 atoms): 13 s (75 k-points, 2 steps) and 31 s (32 k-points, 8 steps) on 16 vCPUs (Intel Xeon).", "Our DFT code, r²SCAN+rVV10 single point with band energies, 2 runs (18 atoms, 32 k-points): 9 s (bands at 9 k-points) and 11 s (bands at 29 k-points) on 16 vCPUs (Intel Xeon).", "Together these used 19 vCPU-minutes."]}}